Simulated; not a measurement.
{"formula": "CePd2Si2", "space_group": "I4/mmm", "property": "dilute substitutional solute", "of": {"solute": "Ga"}, "method": {"name": "r²SCAN supercell, relaxed in a fixed cell and corrected for its strain", "program": "dft", "known_error": "In pure non-magnetic metals, plain r²SCAN missed 22 measured heats of solution by 0.13 eV on average and up to 0.5, 32 changes of volume by 0.6 Å³ and up to 3.8, with transition metals' the worst, and 18 bindings with a vacancy by 0.07 eV and up to 0.2, and all three heats at saturation were 0.3 to 0.7 eV too high; no compound was checked; no magnet was checked in this functional."}, "notes": ["One atom of Ga took the place of one of Si or Pd or Ce in an antiferromagnetic supercell of 60 atoms that repeats every 9.9 Å, and the atoms were relaxed in the fixed cell. Each of three unlike sites was calculated.", "The remaining notes are on the crystal's structure and ground state.", "r²SCAN leaves the 4f electron of trivalent Ce at the Fermi level, which can make an insulator a metal. A partly filled 4f shell has several states in r²SCAN, and a calculation can end in one that is up to 0.1 eV per atom above the lowest.", "r²SCAN can give a metal moments that are too large, or that the real one lacks, and can choose the wrong order."], "caution": "Some of these results are doubtful; see the notes after them.", "structure": {"cell": {"a": 4.232, "c": 9.909}, "sites": [["Ce", "2a", 0, 0, 0], ["Pd", "4d", 0, 0.5, 0.25], ["Si", "4e", 0, 0, 0.3809]], "relaxed_in": "r²SCAN", "starting_structure": "a calculated one from the Materials Project"}, "values": {"replaces": "Si", "heat_of_solution_from_its_element_eV": -0.66, "chemical_potential_of_the_replaced_atom_for_that_heat_from_its_element_eV": -1.08, "replaces_at_saturation": "Pd", "heat_of_solution_at_saturation_eV": -0.19, "change_of_volume_Å3_per_solute_atom": 3.4}, "ground_state": {"method": "r²SCAN", "program": "dft", "energy_above_hull_meV_per_atom": 0, "magnetic_order": "antiferromagnetic"}, "notes_on_the_results": {"notes": ["Its heat of solution on Si is −0.66 eV, counted from α-Ga (space group Cmce), so dissolving it gives off heat. That is for the growth of the host that favours the solute most, with a chemical potential, counted from the element at 0 K, of −1.08 eV for Si, in equilibrium with solid CePd₂Si from the Materials Project. The heat would be −0.47 eV on Pd and 1.69 eV on Ce, in the growth that favours each. So those differences needn't be site preferences. The Ga prefers the site of Si to that of Pd by 0.60 eV where the host is grown poorest in Si, and the site of Pd to that of Si by 0.64 eV where it is poorest in Pd or Ce. At saturation the heat on Pd is −0.19 eV, with chemical potentials, counted from the elements at 0 K, of −0.20 eV for Ga and −1.11 eV for Pd, in equilibrium with solid Ce₂Pd₃Si₅ from the Materials Project and solid CePdGa₃ from the Materials Project. With little or no cost even then, it may dissolve far beyond the dilute limit, or form a compound that isn't listed.", "With the Ga on Si, relaxing moves the nearest atoms: 1 Si by 0.05 Å outwards; 4 Pd by 0.08 Å outwards. The Ga ends 0.03 Å off the site, and as nearest neighbours has 1 Si at 2.44 Å and 4 Pd at 2.55 Å. By the cell's stress and the host's bulk modulus, each atom of Ga would swell the crystal by 3.4 Å³, or 19% of a mean atom's volume. The Ga has next to no moment.", "On Pd the Ga would change the volume by +1.4 Å³, and has 4 Si at 2.54 Å and 4 Pd at 2.99 Å. On Ce it would change the volume by −2.9 Å³, ends 0.86 Å off the site, and has 2 Si at 2.60 Å and 4 Pd at 2.80 Å.", "No site between the atoms was calculated. Each cell was relaxed again after the Ga had been pushed 0.3 Å off its place, so that no symmetry could hold it. That lowered the cell's energy by 0.11 eV for the lone Ga on Ce, and the results above are for that form. A lower form may still have been missed. Zero-point motion and the entropy of vibrations are left out.", "The remaining notes are on the crystal's structure and ground state.", "Learned potentials relaxed some other structures of this formula and put them higher, and DFT didn't calculate them, so one may still be lower."]}, "run_times": {"this_property": ["Choice of a supercell: 2 s on 16 vCPUs (AMD EPYC).", "r²SCAN single point, 7 runs (spin-polarised): from 19 s (10 atoms, 864 k-points) to 28 min (60 atoms, 144 k-points) on 16 vCPUs, summing to 54 min.", "r²SCAN relaxation in a fixed cell, 10 runs (60 atoms, 3×3×3 k-mesh, spin-polarised): from 42 s (5 steps) to 7.7 min (7 steps) on 16 vCPUs, summing to 27 min.", "Together these used 22 vCPU-hours.", "Its runs, timed or not, include those on the perfect crystal, but not any shared ones behind its elements' energies and its competing phases."]}}